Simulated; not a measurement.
{"formula": "C10H9Cl2HgN3", "space_group": "P-1", "property": "band gap", "method": {"name": "HSE06, without phonons or spin–orbit coupling, but for the values that name the coupling", "program": "dft", "known_error": ""}, "notes": ["HSE06's band edges were sought on its k-mesh, at points where the ground state's bands lie at or near their edges, and where its own levels pointed to a narrower gap. So a place that symmetry doesn't fix is usually taken from those bands, and is only rough.", "The change that spin–orbit coupling makes to the gap is from HSE06 made self-consistent with it.", "Coordinates of k are in the reciprocal axes of the conventional cell."], "caution": "The crystal's structure or ground state is in some doubt; see the notes after the results.", "values": {"band_gap_eV": 3.46, "gap_type": "indirect", "valence_top_at": "zone-boundary point k = (0.5, 0, −0.5)", "conduction_bottom_at": "Γ", "least_direct_gap_eV": 3.63, "least_direct_gap_at": "near k = (0.3, 0, −0.5)", "band_gap_with_spin_orbit_eV": 3.46, "least_direct_gap_with_spin_orbit_eV": 3.63}, "structure": {"cell": {"a": 8.195, "b": 8.3, "c": 9.362, "alpha": 110.51, "beta": 106.98, "gamma": 94.04}, "sites": [["Hg", "2i", 0.2192, 0.1972, 0.0798], ["C", "2i", 0.1256, 0.8106, 0.3761], ["C", "2i", 0.1228, 0.6767, 0.4334], ["C", "2i", 0.1588, 0.7806, 0.2341], ["C", "2i", 0.1522, 0.5179, 0.3427], ["C", "2i", 0.1887, 0.6151, 0.1489], ["C", "2i", 0.2788, 0.4695, 0.9016], ["C", "2i", 0.3288, 0.5191, 0.789], ["C", "2i", 0.3378, 0.1933, 0.7908], ["C", "2i", 0.3828, 0.3996, 0.6764], ["C", "2i", 0.3866, 0.2316, 0.6758], ["N", "2i", 0.1829, 0.4857, 0.2025], ["N", "2i", 0.2242, 0.5954, 0.0094], ["N", "2i", 0.2842, 0.3086, 0.9018], ["H", "2i", 0.1044, 0.9388, 0.4427], ["H", "2i", 0.1013, 0.6966, 0.5466], ["H", "2i", 0.1668, 0.8839, 0.1896], ["H", "2i", 0.1515, 0.4087, 0.3806], ["H", "2i", 0.2134, 0.7034, 0.982], ["H", "2i", 0.3267, 0.6512, 0.7935], ["H", "2i", 0.341, 0.0654, 0.7967], ["H", "2i", 0.4241, 0.437, 0.5906], ["H", "2i", 0.4294, 0.1342, 0.5901], ["Cl", "2i", 0.091, 0.8869, 0.8542], ["Cl", "2i", 0.4458, 0.1653, 0.3008]], "relaxed_in": "r²SCAN+rVV10", "starting_structure": "a measured one from the Crystallography Open Database"}, "ground_state": {"method": "r²SCAN+rVV10", "program": "dft", "energy_above_hull_meV_per_atom": 244, "band_gap_eV": 2.72, "band_gap_with_spin_orbit_eV": 2.72, "magnetic_order": "none"}, "notes_on_the_results": {"notes": ["The remaining notes are on the crystal's structure and ground state.", "The crystal's relaxation moved far from the starting structure.", "Its volume ends 7% smaller than in the measured structure from which it began. The calculation leaves out thermal and zero-point expansion."]}, "run_times": {"this_property": ["HSE06 single point with band energies (50 atoms, 3×3×3 k-mesh, bands at 8 k-points): 83 s on 32 vCPUs (Intel Xeon).", "HSE06 single point with band energies (50 atoms, 8 k-points, bands at 2 k-points): 17 s on 16 vCPUs (AMD EPYC).", "HSE06+SOC single point with band energies (50 atoms, 8 k-points, bands at 2 k-points): 3.0 min on 32 vCPUs (Intel Xeon).", "Together these used 2.4 vCPU-hours."]}}